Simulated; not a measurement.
{"formula": "CsRb2At3", "space_group": "P-3m1", "property": "spin–orbit splittings at the band edges", "method": {"name": "r²SCAN with spin–orbit coupling", "program": "dft", "known_error": "In our tests on 11 semiconductors with no atom heavier than tellurium, r²SCAN's split-off energies were typically 5% under the measured ones (in Carrier and Wei, arXiv:cond-mat/0403409), while its gaps are usually too narrow, and its spin splittings have had only one test against measurement (Sakano et al., arXiv:1205.3005)."}, "notes": ["The bands, and so the gap, were made self-consistent with spin–orbit coupling, with no atom moved.", "The crystal has an inversion, which with time reversal keeps every level twofold, so no band's spins are split.", "The remaining notes are on the crystal's structure and ground state.", "Nearly all the compounds of At from which the hull is built are copies of like elements' compounds, so a missing competing phase is likelier than usual.", "Spin–orbit coupling, left out unless a result names it, is strong in At. In our r²SCAN tests it raised four astatides' formation energies by 0.2 eV per At atom, lowered KAtF₄'s by as much, and narrowed the astatides' gaps by up to 0.9 eV.", "The gap in r²SCAN+rVV10 is typically 20 to 30% too narrow, by our tests.", "With spin–orbit coupling a gap in r²SCAN+rVV10 is usually too narrow, so it needn't be nearer the real one than the gap without."], "caution": "Some of these results are doubtful; see the notes after them.", "structure": {"cell": {"a": 5.36, "c": 13.176}, "sites": [["Cs", "1a", 0, 0, 0], ["Rb", "2d", "1/3", "2/3", 0.3397], ["At", "1b", 0, 0, 0.5], ["At", "2d", "1/3", "2/3", 0.8204]], "relaxed_in": "r²SCAN+rVV10", "starting_structure": "a guess, made by putting other elements into another crystal's structure, with its cell estimated from like compounds, by learned potentials and a fit to DFT's volumes"}, "values": {"r²SCAN_gap_without_the_coupling_eV": 3.67, "r²SCAN_gap_with_the_coupling_eV": 2.84, "valence_top_at": "Γ", "conduction_bottom_at": "Γ", "valence_spin_splitting_meV": 0, "valence_spin_splitting_coefficient_α_eV_Å": 0, "conduction_spin_splitting_meV": 0, "conduction_spin_splitting_coefficient_α_eV_Å": 0}, "ground_state": {"method": "r²SCAN+rVV10", "program": "dft", "energy_above_hull_meV_per_atom": 16, "magnetic_order": "none"}, "notes_on_the_results": {"notes": ["Without the coupling, the valence edge at Γ has three levels within 10.0 meV. With it, the second pair of levels there lies 7.0 meV lower than the first, and the third 351 meV lower. The closest fit to one threefold level has a split-off energy of 348 meV. That doesn't count as a value, since without the coupling another level lies only 276 meV beyond them, and may be among those pairs.", "Without the coupling, the conduction edge isn't a threefold level that lies clear of the other bands, so it gets no split-off energy."]}, "run_times": {"this_property": ["r²SCAN single point, 2 runs (6 atoms): 6 s (36 k-points) and 14 s (144 k-points) on 4 vCPUs (Intel Xeon).", "r²SCAN single point with band energies, 2 runs (6 atoms, 36 k-points): 9 s (bands at 3 k-points) and 19 s (bands at 51 k-points) on 4 vCPUs (Intel Xeon).", "r²SCAN+SOC single point with band energies (6 atoms, 36 k-points, with a search for the band edges over many further k-points): 88 s on 16 vCPUs (Intel Xeon).", "Together these used 27 vCPU-minutes."]}}